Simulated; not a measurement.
{"material": "ErAu₂ on α-Ga₂O₃(0001)", "family": "contacts to zinc oxide and gallium oxide", "design": {"semiconductor": "alpha-Ga2O3", "face": "(0001)", "contact": "ErAu2"}, "name": "ErAu₂ on α-Ga₂O₃(0001)", "semiconductor": "alpha-Ga2O3", "semiconductor_face": "(0001)", "contact": "ErAu2", "contact_structure": "relaxed from COD 1510393", "contact_space_group": "I4/mmm", "spin": "none, so any magnetic order is left out", "terminating_element": null, "segregated_element": null, "method": "Periodic cells of alternating semiconductor and contact, each with two interfaces and its own orientation of the contact, which takes the strain. The learned potential PET-MAD chose each cell's endings and arrangement. Our DFT code then relaxed all but the semiconductor's middle in r²SCAN (PAW, 480 eV). That build's own runs of the bulk crystals set its energies and levels against tables of the crystals' lattices, energies of formation and HSE06 band edges. A barrier joins r²SCAN's Fermi level to the bulk's HSE06 band edges through the electrostatic potential in that middle, with spin–orbit coupling in the valence edge. It and the interface energy are means of the cell's two interfaces. The interface energy is against the bulk semiconductor and the strained contact, whose strain energy is the learned potential's, at the chemical potentials given, which are in the middle of any range that is left free, and against the pure element for any added atoms. That with no reservoir has each cell at the potentials that favour it least, of those that the two crystals allow. A relaxation has settled once its forces are under 0.12 eV/Å and the next step promises under 0.03 eV, or once they are under 0.35 eV/Å and two steps have gained under 0.03 eV.", "check_against_measurements": {"summary": "This method failed its comparison with measurements on such contacts. Against published electron barriers of 28 contacts on ZnO and β-Ga₂O₃, it was 0.57 eV off (root mean square), and 0.28 eV too low on average. The difference between two contacts was 0.75 eV off, which is worse than the 0.25 eV of predicting none, as it makes barriers vary with the metal far more than measured ones do. Compounds and interface energies are unchecked. That comparison came before the search was made to favour stoichiometric faces, and a rerun of most of its cases was still worse than predicting none. The calculated gaps of ZnO and β-Ga₂O₃ are only 2.50 and 4.19 eV, against a measured 3.35 (as quoted in Allen's thesis, University of Canterbury, 2008) and 4.88 (as quoted by Mock et al., Physical Review B 96, 245205, 2017), so hole barriers are probably too low. So these values are this method's, and aren't known to be a real contact's.", "properties": {}}, "notes": ["the 4f electrons of Er are held in the core, as for a trivalent atom", "every interface is clean and at 0 K; the search lets the outer 3 to 4 Å of each crystal mix, which for a reactive metal can take up most or all of the contact, as that may be only 11 Å thick", "the search is short and can miss the lowest arrangement, and the barriers have no image lowering or band bending", "the k-mesh is shifted to leave out the zone's centre, so states at a band's very edge aren't sampled; a negative barrier means that the Fermi level lies in the band, and its size is rough", "VASP supplied the band edges' small steps from the k-mesh to the true extrema, and the spin–orbit shift", "the learned potential was given Y in place of Er", "in choosing the cells, any more or less O than a stoichiometric face has was priced at whichever end of the semiconductor's range of chemical potentials favours it least"], "caution": "Some of these results are doubtful; see the notes after them.", "electron_barrier_eV": -0.13, "hole_barrier_eV": 4.75, "hse06_band_gap_eV": 4.62, "interface_energy_J_per_m2": -3.04, "interface_energy_with_no_reservoir_J_per_m2": 0.33, "values_are": "means over the cells", "cells_without_a_result": 0, "barrier_standard_error_eV": 0.27, "barrier_standard_error_is": "from the 0.27 eV by which such a contact's cells usually scatter", "chemical_potentials_against_the_elements_eV": {"Ga": -2.59, "O": -1.72, "Er": -1.41, "Au": -0.71}, "cells": [{"contact_face": "(001)", "contact_strains_percent": [-0.6, -4.3], "area_angstrom2": 64.5, "formula": "Au30Er22Ga60O100", "electron_barrier_eV": -0.13, "hole_barrier_eV": 4.75, "interface_energy_J_per_m2": -3.04, "rough_electron_barriers_at_the_semiconductors_upper_and_lower_faces_from_the_field_in_its_middle_eV": [-0.19, -0.07], "k_mesh": [6, 2, 1], "largest_force_eV_per_angstrom": 0.053, "relaxation_settled": true, "thickest_mixed_layer_angstrom": 2.1, "contact_atoms": 52, "contact_atoms_over_3.6_angstrom_from_the_semiconductors": 30, "structure_from_the_learned_potential": {"lattice_angstrom": [[4.984, 0.0, 0.0], [-2.492, 12.95, 0.0], [2.399, 0.345, 40.807]], "species": ["Au", "Au", "Au", "Au", "Au", "Au", "Au", "Au", "Au", "Au", "Er", "Er", "O", "Er", "Er", "Er", "O", "O", "O", "O", "O", "O", "O", "O", "O", "Er", "Ga", "Ga", "Ga", "Ga", "Ga", "Ga", "O", "O", "O", "O", "O", "O", "O", "O", "O", "Ga", "Ga", "Ga", "Ga", "Ga", "Ga", "O", "O", "O", "O", "O", "O", "O", "O", "O", "Ga", "Ga", "Ga", "Ga", "Ga", "Ga", "O", "O", "O", "O", "O", "O", "O", "O", "O", "Ga", "Ga", "Ga", "Ga", "Ga", "Ga", "O", "O", "O", "O", "O", "O", "O", "O", "O", "Ga", "Ga", "Ga", "Ga", "Ga", "Ga", "O", "O", "O", "O", "O", "O", "O", "O", "O", "Ga", "Ga", "Ga", "Ga", "Ga", "Ga", "O", "O", "O", "O", "O", "O", "O", "O", "O", "Ga", "Ga", "Ga", "Ga", "Ga", "Ga", "O", "O", "O", "O", "O", "O", "O", "O", "O", "Ga", "Ga", "Ga", "Ga", "Ga", "Ga", "O", "O", "O", "O", "O", "O", "O", "O", "O", "Ga", "Ga", "Ga", "Ga", "Ga", "Ga", "O", "O", "O", "O", "O", "O", "O", "O", "O", "Ga", "Ga", "Ga", "Ga", "Ga", "Er", "Ga", "O", "O", "O", "O", "O", "O", "O", "O", "O", "Er", "Er", "Er", "Er", "Er", "Au", "Au", "Au", "Au", "Au", "Au", "Au", "Au", "Au", "Au", "Er", "Er", "Er", "Er", "Er", "Au", "Au", "Au", "Au", "Au", "Au", "Au", "Au", "Au", "Au", "Er", "Er", "Er", "Er", "Er"], "cartesian_positions_angstrom": [[2.508, 0.523, -16.618], [2.389, 10.969, -16.514], [0.04, 3.356, -16.43], [-0.023, 8.366, -16.385], [2.362, 5.709, -16.375], [0.034, 0.761, -15.395], [-0.153, 10.788, -14.916], [2.586, 3.15, -14.826], [2.481, 8.209, -14.767], [-0.181, 5.873, -14.801], [2.484, 0.43, -13.443], [2.342, 10.807, -13.331], [4.67, 0.037, -13.16], [0.097, 3.102, -13.025], [2.274, 5.728, -12.954], [-0.055, 8.386, -12.566], [1.42, 1.719, -11.945], [1.001, 10.129, -11.542], [-1.525, 11.236, -11.44], [0.961, 4.485, -11.714], [1.197, 7.096, -11.419], [4.035, 2.516, -11.144], [0.432, 12.882, -11.222], [3.611, 5.978, -11.368], [3.348, 8.576, -11.237], [0.061, 0.207, -10.956], [0.218, 5.737, -10.481], [2.523, 1.662, -10.412], [2.524, 9.953, -10.326], [0.045, 11.298, -10.23], [2.684, 7.162, -10.069], [-0.084, 2.947, -9.512], [1.744, 11.508, -9.246], [1.526, 0.282, -9.105], [1.729, 2.888, -9.16], [3.981, 1.385, -8.938], [-0.889, 10.124, -9.034], [1.611, 5.796, -9.102], [1.81, 8.763, -8.988], [-0.666, 7.098, -9.012], [-0.759, 4.539, -9.018], [0.06, 8.653, -8.196], [2.486, 4.415, -8.133], [2.461, 12.87, -8.008], [2.449, 1.396, -7.543], [0.0, 5.84, -7.589], [2.542, 9.99, -7.53], [3.235, 3.0, -6.834], [0.791, 9.963, -6.791], [0.936, 12.918, -6.758], [0.956, 4.33, -6.819], [-1.743, 11.601, -6.767], [0.73, 1.327, -6.741], [-1.453, 8.608, -6.746], [0.806, 7.342, -6.755], [3.259, 5.634, -6.753], [2.512, 7.193, -5.889], [0.005, 11.472, -5.894], [-0.02, 2.909, -5.902], [2.482, 4.325, -5.305], [0.016, 8.614, -5.312], [4.984, 0.009, -5.229], [-0.757, 4.185, -4.53], [1.726, 5.88, -4.514], [-0.972, 7.184, -4.508], [1.75, 8.513, -4.513], [-0.752, 10.198, -4.523], [1.518, 11.508, -4.506], [-0.747, 12.823, -4.516], [4.209, 1.579, -4.518], [1.513, 2.875, -4.53], [0.0, 5.755, -3.657], [2.492, 10.072, -3.657], [2.492, 1.439, -3.657], [2.492, 7.194, -3.064], [0.0, 11.511, -3.064], [0.0, 2.878, -3.064], [3.249, 8.761, -2.24], [0.757, 7.066, -2.24], [3.471, 5.755, -2.24], [3.249, 0.128, -2.24], [-1.736, 11.382, -2.24], [0.979, 10.072, -2.24], [0.757, 4.445, -2.24], [3.249, 2.75, -2.24], [0.979, 1.439, -2.24], [0.0, 8.633, -1.417], [0.0, 0.0, -1.417], [2.492, 4.316, -1.417], [0.0, 5.755, -0.823], [2.492, 10.072, -0.823], [2.492, 1.439, -0.823], [1.736, 5.627, 0.0], [-0.757, 7.322, 0.0], [1.513, 8.633, 0.0], [-0.757, 9.944, 0.0], [1.736, 11.639, 0.0], [-0.979, 12.95, 0.0], [4.228, 1.311, 0.0], [1.736, 3.006, 0.0], [4.005, 4.316, 0.0], [2.492, 7.194, 0.823], [0.0, 11.511, 0.823], [0.0, 2.878, 0.823], [0.0, 8.633, 1.417], [2.492, 12.95, 1.417], [2.492, 4.316, 1.417], [0.757, 10.2, 2.24], [3.249, 8.505, 2.24], [0.979, 7.194, 2.24], [0.757, 1.567, 2.24], [0.757, 12.821, 2.24], [-1.513, 11.511, 2.24], [3.249, 5.884, 2.24], [0.757, 4.188, 2.24], [3.471, 2.878, 2.24], [2.492, 10.072, 3.064], [2.492, 1.439, 3.064], [0.0, 5.755, 3.064], [2.492, 7.194, 3.657], [0.0, 11.511, 3.657], [0.0, 2.878, 3.657], [-0.755, 7.063, 4.525], [1.74, 8.748, 4.52], [-0.978, 10.084, 4.505], [1.718, 11.39, 4.518], [1.744, 0.139, 4.546], [4.014, 1.445, 4.555], [1.726, 2.734, 4.545], [-0.75, 4.435, 4.527], [1.514, 5.758, 4.505], [0.002, 8.645, 5.304], [2.492, 12.942, 5.284], [2.488, 4.316, 5.238], [2.489, 10.063, 5.868], [2.478, 1.436, 5.928], [0.016, 5.767, 5.89], [-1.748, 11.614, 6.728], [-1.454, 8.671, 6.735], [3.238, 5.682, 6.738], [0.797, 9.898, 6.758], [0.971, 4.341, 6.77], [0.78, 7.279, 6.8], [3.294, 2.973, 6.82], [0.92, 12.919, 6.846], [0.759, 1.322, 6.93], [2.545, 7.299, 7.489], [-0.038, 11.375, 7.576], [0.011, 2.965, 7.722], [2.526, 4.418, 7.993], [2.436, 12.794, 8.088], [0.046, 8.552, 8.211], [1.592, 2.94, 8.937], [1.787, 8.42, 8.989], [-0.822, 12.621, 9.005], [-0.692, 10.099, 9.026], [-0.954, 7.084, 9.008], [1.589, 11.402, 9.102], [4.121, 4.189, 9.12], [4.182, 1.316, 9.264], [1.694, 5.598, 9.342], [2.307, 1.306, 9.303], [2.649, 10.003, 10.078], [-0.038, 5.784, 10.124], [2.496, 7.17, 10.328], [0.19, 11.398, 10.459], [2.519, 3.779, 10.827], [4.763, 1.128, 11.068], [1.562, 1.504, 11.135], [3.325, 8.581, 11.221], [-1.413, 11.309, 11.349], [1.144, 10.072, 11.43], [3.492, 5.721, 11.408], [0.946, 7.049, 11.448], [1.16, 12.717, 11.657], [1.053, 4.496, 12.126], [3.867, 2.471, 12.004], [-0.075, 8.662, 12.587], [2.29, 11.229, 13.058], [2.149, 6.107, 13.201], [2.516, 0.95, 13.209], [-0.122, 3.59, 13.624], [2.396, 8.692, 14.721], [-0.19, 11.255, 14.766], [0.022, 0.803, 14.816], [-0.3, 6.346, 14.882], [2.366, 3.495, 15.078], [-0.108, 8.778, 16.358], [2.321, 11.257, 16.367], [2.448, 0.924, 16.424], [2.259, 6.082, 16.448], [-0.123, 3.542, 16.62], [2.367, 3.522, 18.148], [-0.182, 6.152, 18.061], [2.358, 8.698, 17.977], [-0.146, 11.284, 17.975], [-0.089, 0.911, 18.01], [-0.118, 3.529, 19.681], [2.314, 6.146, 19.641], [-0.135, 8.716, 19.621], [2.343, 11.286, 19.568], [2.399, 0.9, 19.56], [2.386, 3.602, 21.207], [-0.174, 6.12, 21.202], [2.355, 8.702, 21.141], [-0.154, 11.267, 21.128], [-0.096, 0.933, 21.092], [-0.097, 3.53, 22.784], [2.317, 6.166, 22.811], [-0.141, 8.698, 22.806], [2.332, 11.258, 22.688], [2.397, 0.965, 22.594]]}, "structure_relaxed_in_r2scan": {"lattice_angstrom": [[4.984, 0.0, 0.0], [-2.492, 12.95, 0.0], [2.358, 0.358, 40.324]], "species": ["Au", "Au", "Au", "Au", "Au", "Au", "Au", "Au", "Au", "Au", "Er", "Er", "O", "Er", "Er", "Er", "O", "O", "O", "O", "O", "O", "O", "O", "O", "Er", "Ga", "Ga", "Ga", "Ga", "Ga", "Ga", "O", "O", "O", "O", "O", "O", "O", "O", "O", "Ga", "Ga", "Ga", "Ga", "Ga", "Ga", "O", "O", "O", "O", "O", "O", "O", "O", "O", "Ga", "Ga", "Ga", "Ga", "Ga", "Ga", "O", "O", "O", "O", "O", "O", "O", "O", "O", "Ga", "Ga", "Ga", "Ga", "Ga", "Ga", "O", "O", "O", "O", "O", "O", "O", "O", "O", "Ga", "Ga", "Ga", "Ga", "Ga", "Ga", "O", "O", "O", "O", "O", "O", "O", "O", "O", "Ga", "Ga", "Ga", "Ga", "Ga", "Ga", "O", "O", "O", "O", "O", "O", "O", "O", "O", "Ga", "Ga", "Ga", "Ga", "Ga", "Ga", "O", "O", "O", "O", "O", "O", "O", "O", "O", "Ga", "Ga", "Ga", "Ga", "Ga", "Ga", "O", "O", "O", "O", "O", "O", "O", "O", "O", "Ga", "Ga", "Ga", "Ga", "Ga", "Ga", "O", "O", "O", "O", "O", "O", "O", "O", "O", "Ga", "Ga", "Ga", "Ga", "Ga", "Er", "Ga", "O", "O", "O", "O", "O", "O", "O", "O", "O", "Er", "Er", "Er", "Er", "Er", "Au", "Au", "Au", "Au", "Au", "Au", "Au", "Au", "Au", "Au", "Er", "Er", "Er", "Er", "Er", "Au", "Au", "Au", "Au", "Au", "Au", "Au", "Au", "Au", "Au", "Er", "Er", "Er", "Er", "Er"], "cartesian_positions_angstrom": [[2.542, 0.512, -16.473], [2.432, 10.979, -16.403], [0.069, 3.359, -16.272], [0.013, 8.374, -16.186], [2.365, 5.697, -16.221], [0.066, 0.763, -15.278], [-0.123, 10.845, -14.763], [2.632, 3.158, -14.623], [2.514, 8.188, -14.603], [-0.207, 5.874, -14.624], [2.55, 0.483, -13.375], [2.374, 10.868, -13.337], [4.676, 0.043, -13.062], [0.145, 3.076, -12.996], [2.249, 5.685, -12.894], [-0.009, 8.452, -12.607], [1.402, 1.675, -11.846], [1.041, 10.105, -11.493], [-1.515, 11.217, -11.376], [0.933, 4.431, -11.595], [1.146, 7.1, -11.399], [4.043, 2.47, -11.152], [0.476, 12.853, -11.138], [3.498, 5.845, -11.224], [3.422, 8.499, -11.201], [0.093, 0.172, -10.929], [0.181, 5.754, -10.492], [2.555, 1.642, -10.384], [2.567, 9.888, -10.355], [0.085, 11.253, -10.231], [2.659, 7.129, -10.069], [-0.035, 2.972, -9.614], [1.762, 11.454, -9.14], [1.53, 0.285, -9.038], [1.746, 2.863, -9.095], [4.004, 1.409, -8.907], [-0.878, 10.108, -9.004], [1.565, 5.787, -9.035], [1.812, 8.744, -8.975], [-0.694, 7.084, -8.96], [-0.747, 4.484, -8.935], [0.059, 8.638, -8.208], [2.496, 4.405, -8.141], [2.447, 12.891, -8.001], [2.437, 1.404, -7.561], [0.013, 5.823, -7.604], [2.531, 10.029, -7.586], [3.217, 2.992, -6.765], [0.796, 9.955, -6.755], [0.933, 12.934, -6.72], [0.969, 4.335, -6.758], [-1.753, 11.616, -6.726], [0.735, 1.322, -6.684], [-1.474, 8.641, -6.723], [0.791, 7.337, -6.72], [3.262, 5.632, -6.723], [2.516, 7.205, -5.911], [-0.001, 11.474, -5.908], [-0.028, 2.909, -5.906], [2.474, 4.324, -5.319], [0.017, 8.622, -5.333], [4.985, 0.01, -5.242], [-0.766, 4.184, -4.497], [1.734, 5.882, -4.48], [-0.974, 7.194, -4.484], [1.743, 8.51, -4.483], [-0.746, 10.2, -4.494], [1.515, 11.515, -4.477], [-0.754, 12.817, -4.478], [4.215, 1.573, -4.478], [1.506, 2.882, -4.484], [0.0, 5.755, -3.657], [2.492, 10.072, -3.657], [2.492, 1.439, -3.657], [2.492, 7.194, -3.064], [0.0, 11.511, -3.064], [0.0, 2.878, -3.064], [3.249, 8.761, -2.24], [0.757, 7.066, -2.24], [3.471, 5.755, -2.24], [3.249, 0.128, -2.24], [-1.736, 11.382, -2.24], [0.979, 10.072, -2.24], [0.757, 4.445, -2.24], [3.249, 2.75, -2.24], [0.979, 1.439, -2.24], [0.0, 8.633, -1.417], [0.0, 0.0, -1.417], [2.492, 4.316, -1.417], [0.0, 5.755, -0.823], [2.492, 10.072, -0.823], [2.492, 1.439, -0.823], [1.736, 5.627, 0.0], [-0.757, 7.322, 0.0], [1.513, 8.633, 0.0], [-0.757, 9.944, 0.0], [1.736, 11.639, 0.0], [-0.979, 12.95, 0.0], [4.228, 1.311, 0.0], [1.736, 3.006, 0.0], [4.005, 4.316, 0.0], [2.492, 7.194, 0.823], [0.0, 11.511, 0.823], [0.0, 2.878, 0.823], [0.0, 8.633, 1.417], [2.492, 12.95, 1.417], [2.492, 4.316, 1.417], [0.757, 10.2, 2.24], [3.249, 8.505, 2.24], [0.979, 7.194, 2.24], [0.757, 1.567, 2.24], [0.757, 12.821, 2.24], [-1.513, 11.511, 2.24], [3.249, 5.884, 2.24], [0.757, 4.188, 2.24], [3.471, 2.878, 2.24], [2.492, 10.072, 3.064], [2.492, 1.439, 3.064], [0.0, 5.755, 3.064], [2.492, 7.194, 3.657], [0.0, 11.511, 3.657], [0.0, 2.878, 3.657], [-0.745, 7.06, 4.494], [1.737, 8.75, 4.483], [-0.977, 10.069, 4.476], [1.732, 11.389, 4.475], [1.732, 0.139, 4.508], [4.005, 1.438, 4.5], [1.732, 2.739, 4.504], [-0.754, 4.442, 4.488], [1.517, 5.746, 4.478], [0.009, 8.635, 5.341], [2.482, 12.948, 5.306], [2.495, 4.308, 5.269], [2.5, 10.05, 5.886], [2.473, 1.438, 5.938], [0.021, 5.761, 5.914], [-1.733, 11.61, 6.701], [-1.471, 8.634, 6.711], [3.234, 5.669, 6.705], [0.792, 9.901, 6.709], [0.972, 4.324, 6.746], [0.791, 7.287, 6.774], [3.302, 2.986, 6.762], [0.949, 12.91, 6.771], [0.738, 1.329, 6.849], [2.547, 7.268, 7.555], [-0.013, 11.369, 7.588], [0.006, 2.957, 7.765], [2.53, 4.422, 8.011], [2.448, 12.799, 8.085], [0.037, 8.519, 8.271], [1.624, 2.932, 8.91], [1.794, 8.447, 8.975], [-0.8, 12.671, 8.921], [-0.707, 10.106, 8.976], [-0.944, 7.059, 9.005], [1.547, 11.408, 9.034], [4.106, 4.156, 9.102], [4.219, 1.309, 9.221], [1.697, 5.673, 9.238], [2.352, 1.313, 9.38], [2.636, 10.027, 10.079], [0.033, 5.721, 10.287], [2.528, 7.196, 10.345], [0.171, 11.404, 10.469], [2.517, 3.805, 10.823], [4.787, 1.091, 11.087], [1.568, 1.55, 11.115], [3.367, 8.636, 11.182], [-1.495, 11.391, 11.232], [1.126, 10.085, 11.4], [3.398, 5.749, 11.375], [0.956, 7.124, 11.433], [1.096, 12.728, 11.59], [0.816, 4.587, 11.741], [3.854, 2.473, 11.878], [-0.063, 8.684, 12.585], [2.282, 11.279, 13.027], [2.098, 6.105, 13.183], [2.512, 0.998, 13.161], [-0.131, 3.623, 13.436], [2.41, 8.701, 14.58], [-0.208, 11.255, 14.582], [0.01, 0.865, 14.632], [-0.356, 6.327, 14.699], [2.351, 3.547, 14.791], [-0.099, 8.765, 16.187], [2.316, 11.282, 16.221], [2.435, 0.976, 16.262], [2.242, 6.092, 16.316], [-0.142, 3.532, 16.424], [2.352, 3.534, 17.913], [-0.197, 6.146, 17.873], [2.353, 8.709, 17.797], [-0.148, 11.287, 17.78], [-0.1, 0.929, 17.797], [-0.13, 3.541, 19.424], [2.294, 6.149, 19.387], [-0.136, 8.714, 19.376], [2.343, 11.295, 19.306], [2.388, 0.897, 19.285], [2.375, 3.628, 20.96], [-0.197, 6.122, 20.978], [2.352, 8.712, 20.921], [-0.156, 11.277, 20.876], [-0.101, 0.928, 20.842], [-0.111, 3.54, 22.478], [2.299, 6.184, 22.511], [-0.15, 8.709, 22.519], [2.332, 11.268, 22.387], [2.389, 0.971, 22.283]]}}], "notes_on_the_results": {"notes": ["in cell 1 one or more of the contact's atoms have at least four O neighbours, as in their oxide, which the mixed layer's thickness can miss; the barrier is that of this reacted interface", "in cell 1 the two interfaces together hold much more O than the semiconductor's formula gives, as the search could add and remove atoms; a real contact with less O to draw on could have another barrier", "at electron barriers under 0.27 eV the Fermi level is inside r²SCAN's own conduction band, whose electrons may hold the barrier up", "in its cell the two crystals have mixed, so the interface isn't abrupt: the barrier there is that of the mixed layer found, and not of the contact's own crystal and face, and the interface energy includes the heat of that reaction, as far as this thin cell and short search let it go", "the search could add or remove atoms at the chemical potentials given, as if from a reservoir, and the interface energy includes what that gained; had the two crystals been their only source, with pure elements left over, the same cells would give 0.33 J/m², or less if those elements reacted in turn", "the bulk lattices, and any relaxation that isn't's, with its printed forces, are from older builds, which hold a lanthanide's 4f shell in the core by other PAW files: pslibrary's, with an added f projector"]}, "run_times": ["structure search with the learned potential PET-MAD, 2 runs (136 to 212 atoms): 621 to 842 s each on 16 vCPUs (AMD EPYC).", "r²SCAN relaxation in our DFT code (212 atoms): 1,049 s on 16 vCPUs (Intel Xeon).", "r²SCAN single point of a contact's cell in our DFT code (212 atoms): 143 s on 32 vCPUs (Intel Xeon).", "r²SCAN single point of the bulk semiconductor in our DFT code (10 atoms): 3 s on 16 vCPUs (AMD EPYC).", "r²SCAN single points of the bulk references in our DFT code, 6 runs (1 to 10 atoms): 3 to 48 s each on 8 vCPUs (AMD EPYC, Intel Xeon)."]}